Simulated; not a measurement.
{"formula": "Ba2HoNbO6", "space_group": "Fm-3m", "property": "infrared spectrum", "method": {"name": "r²SCAN, from the harmonic vibrations at Γ and the Born charges", "program": "our DFT code", "known_error": "In our tests of r²SCAN on 200 measured infrared and Raman lines of 41 crystals, half of the frequencies were within 1.6% and nine in ten within 7%, soft ones worst, but no intensity was compared with a measurement; none of those tests used our PAW files with 4f in the core."}, "notes": ["By symmetry, the optical modes are A1g + Eg + 2T2g, seen in Raman spectra alone; 4T1u, seen in infrared spectra alone; and T1g + T2u, seen in neither.", "Only a few kinds of bond are examined in naming a mode's motion, so it may also stretch others.", "The lines are at their harmonic, transverse frequencies, and a negative one is imaginary. Stability away from Γ wasn't calculated. Intensities are areas, averaged over directions and for a mole of the formula as it's written. A relative one has the largest as 100, and is null where symmetry forbids the line. Only the main shares of the kinetic energy are given.", "The remaining notes are on the crystal's structure and ground state.", "Ho is calculated as trivalent, with its 4f electrons held in the core, so their moment and levels are left out. Its PAW file is pslibrary's, regenerated with an added f projector that was set by agreement with VASP.", "The gap in r²SCAN is usually too narrow, but the 4f levels that are left out, above all Pr's and Tb's, can really lie inside a wide gap, and make the real one narrower still."], "caution": "Some of these results are doubtful; see the notes after them.", "structure": {"cell": {"a": 8.439}, "sites": [["Ba", "8c", 0.25, 0.25, 0.25], ["Ho", "4a", 0, 0, 0], ["Nb", "4b", 0.5, 0.5, 0.5], ["O", "24e", 0.2635, 0, 0]], "relaxed_in": "r²SCAN", "starting_structure": "a calculated one from the Materials Project"}, "values": {"infrared_active_lines": 4, "strongest_line_cm-1": null, "as_calculated_for_the_unstable_structure": {"strongest_line_cm-1": 519, "its_intensity_km_per_mol": 4935, "total_intensity_km_per_mol": 12889, "highest_polar_longitudinal_frequency_cm-1": 702, "lines": [{"frequency_cm-1": -69, "symmetry": "T1g", "relative_intensity": null, "raman_active": false, "kinetic_energy": "O 100%"}, {"frequency_cm-1": 92, "symmetry": "T1u", "relative_intensity": 43, "raman_active": false, "kinetic_energy": "Ba 51%, O 34%"}, {"frequency_cm-1": 95, "symmetry": "T2g", "relative_intensity": null, "raman_active": true, "kinetic_energy": "Ba 99%"}, {"frequency_cm-1": 167, "symmetry": "T1u", "relative_intensity": 77, "raman_active": false, "kinetic_energy": "Ho 55%, O 40%"}, {"frequency_cm-1": 181, "symmetry": "T2u", "relative_intensity": null, "raman_active": false, "kinetic_energy": "O 100%"}, {"frequency_cm-1": 292, "symmetry": "T1u", "relative_intensity": 41, "raman_active": false, "kinetic_energy": "Nb 76%"}, {"frequency_cm-1": 375, "symmetry": "T2g", "relative_intensity": null, "raman_active": true, "kinetic_energy": "O 99%"}, {"frequency_cm-1": 519, "symmetry": "T1u", "relative_intensity": 100, "raman_active": false, "kinetic_energy": "O 97%", "motion": "stretches Nb–O"}, {"frequency_cm-1": 556, "symmetry": "Eg", "relative_intensity": null, "raman_active": true, "kinetic_energy": "O 100%", "motion": "stretches Nb–O"}, {"frequency_cm-1": 812, "symmetry": "A1g", "relative_intensity": null, "raman_active": true, "kinetic_energy": "O 100%", "motion": "stretches Nb–O"}]}}, "ground_state": {"method": "r²SCAN", "program": "our DFT code", "energy_above_hull_meV_per_atom": 0, "magnetic_order_without_4f_moments": "none"}, "notes_on_the_results": {"notes": ["No line or strength counts as a value, since the structure is unstable.", "The Born charges, as means over directions and each element's atoms, are 2.72 for Ba, 4.85 for Ho, 6.79 for Nb and −2.85 for O. A line's dipole needn't follow from the mean Born charges, since their principal values run from −4.66 to −1.94 for O. A flat surface's strongest phonon polariton, at which the permittivity is −1, lies at 664 cm⁻¹.", "An imaginary frequency means that in r²SCAN the crystal would distort along that vibration. Moving the atoms along the vibration at 69i cm⁻¹ would lower the space group to I4/m, R-3 or C2/m, or further, depending on how its components are combined."]}, "run_times": {"this_property": ["Our DFT code, r²SCAN DFPT Γ-point phonons, permittivity and Born charges with their ground state (10 atoms, 4×4×4 k-mesh, 4×4×4 k-mesh for the field's response in a reduced basis, 8×8×8 k-mesh for the sum of the electric susceptibility): 3.6 min on 4 vCPUs (Intel Xeon)."]}}